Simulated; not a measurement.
{"formula": "MnNb2O6", "space_group": "C2/m", "property": "refractive index and optical absorption", "method": {"name": "r²SCAN+U by independent particles, moved to HSE06's gap, without excitons, local fields, phonons or spin–orbit coupling", "program": "dft", "known_error": "We have no test on magnets, and in our tests on 54 other crystals with direct gaps over 1.2 eV, it missed the refractive index measured below the gap by 3% on average."}, "notes": ["In a magnet one shift for all transitions is crude, and those within an ion's own shell, which colour many such crystals, are missing.", "The onsets share the error of HSE06's gap. In our tests on 44 magnetic insulators of 3d metals, HSE06 missed the measured gap, mostly an edge of absorption, by 0.7 eV on average, and was usually too wide.", "The remaining notes are on the crystal's structure and ground state.", "In our tests on oxides of divalent Mn or Ni, the gap in r²SCAN with a U was mostly too narrow, by up to 1.8 eV.", "r²SCAN+U can choose the wrong magnetic order, or give one to a crystal that really has none."], "values": {"refractive_index_at_long_wavelengths": 2.12, "electronic_permittivity": 4.5, "refractive_index_at_589_nm": 2.18, "refractive_index_at_589_nm_by_polarisation": {"at 3° from c": 2.11, "along b": 2.11, "nearly perpendicular to the bc plane": 2.32}, "birefringence_at_long_wavelengths": 0.188, "birefringence_at_589_nm": 0.209, "abbe_number": 26, "onset_of_direct_absorption_at_1_per_μm_eV": 3.88, "onset_above_band_gap_eV": 0.1, "onset_of_direct_absorption_at_10_per_μm_eV": 4.55, "direct_absorption_at_589_nm_per_μm": 0, "efficiency_of_an_ideal_solar_cell_0.5_μm_thick_by_direct_absorption_percent": 0.1}, "structure": {"cell": {"a": 9.902, "b": 3.768, "c": 6.8, "beta": 115.3}, "sites": [["Mn", "2a", 0, 0, 0], ["Nb", "4i", 0.1819, 0, 0.6422], ["O", "4i", 0.017, 0, 0.7036], ["O", "4i", 0.3027, 0, 0.4322], ["O", "4i", 0.3452, 0, 0.8992]], "relaxed_in": "r²SCAN+U (U = 1.7 eV on Mn)", "starting_structure": "a calculated one from the Open Quantum Materials Database"}, "ground_state": {"method": "r²SCAN+U", "program": "dft", "energy_above_hull_meV_per_atom": 44, "magnetic_order": "antiferromagnetic"}, "notes_on_the_results": {"notes": ["Every transition is moved up by 0.96 eV, which makes the least direct gap 3.84 eV, as in HSE06. The band gap in HSE06 is 3.77 eV, and without phonons nothing is absorbed between the two.", "The transition across r²SCAN+U's least direct gap is weak: its Kane energy 2|p|²/m is 0.12 eV, as a mean over polarisations. The first transition at that point whose mean Kane energy is 1 eV or more lies 0.76 eV higher.", "Some polarisation reaches 1 per μm at 3.84 eV, and at 3.96 eV all of them do, a spread of 0.12 eV. The first polarisation lies along b and the last at 12° from c, 90° apart.", "Up to 11 eV, the mean ε₂, smoothed by 0.1 eV, has peaks of 2.3 at 5.0 eV and 6.9 at 6.9 eV.", "The remaining notes are on the crystal's structure and ground state.", "The crystal lies 44 meV per atom above another structure of this formula, a measured one (COD 8103682) in space group Pbcn."]}, "run_times": {"this_property": ["HSE06 single point with band energies (18 atoms, 36 k-points, bands at 7 k-points, spin-polarised): 26 s on 16 vCPUs (AMD EPYC).", "r²SCAN+U single point with independent-particle optics (18 atoms, 200 k-points, 159 bands, k·p interpolation between the k-points, spin-polarised): 82 s on 16 vCPUs (AMD EPYC).", "r²SCAN+U single point with independent-particle optics (18 atoms, 200 k-points, 1 k-point for the optics, 58 empty bands, spin-polarised): 34 s on 16 vCPUs (AMD EPYC).", "Together these used 38 vCPU-minutes."]}}